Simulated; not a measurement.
{"fragment": "HN(CH3)2", "formula": "C2H7N", "face": "NiAl(110)", "about": "Part of a network of reactions for the thermal atomic layer deposition of NiAl on itself. The slab was cut from the crystal at rev-vdW-DF2's lattice (a = 2.881 Å), and is 6.2 Å thick, with its lowest 50% of atoms held and Al and Ni outermost. In rev-vdW-DF2 it had the lowest surface energy of 8 endings of 5 low-index faces that aren't polar, each in its smallest cell, at chemical potentials midway between those of the film's equilibria with its two neighbouring solids. In rev-vdW-DF2's tests of this slab with Cl, CO and an adatom, a finer k-mesh than the energies' moved an energy of adsorption by up to 0.02 eV (1.2%), a wider cell (where the site was the same) by 0.01 eV (1.1%), and more held layers by 0.04 eV (2.9%), where the percentages are of those energies' mean size.", "method": "Plane-wave PAW DFT. rev-vdW-DF2 made the structures and vibrations, from starts that learned potentials proposed, and r²SCAN+rVV10, optB88-vdW and RPBE are single points on those structures. optB88-vdW is close kin to rev-vdW-DF2, so their agreement shows little, and RPBE has no dispersion, so it binds large fragments too weakly. A star marks what is adsorbed. Each fragment is alone in its cell on a clean face, where a film that grows is crowded and rough. Energies are electronic, with no zero-point energy unless they say so. The slab is Al32Ni32, with its lowest 32 atoms held, in a cell of 0.94 nm² by 22.5 Å, with a dipole correction. Its k-mesh is 2×2 shifted for structures and 3×3 for energies, which are extrapolated from a Gaussian smearing of 0.2 eV. Each energy had a search for lower electronic states. rev-vdW-DF2's also tested for a magnet, and the other methods have spin only where it found one. Free molecules and solids were relaxed in rev-vdW-DF2 too, in cells and meshes of their own, and each method has one cutoff for them and the slab. Atoms count as bonded within 1.22 times the sum of their covalent radii plus 0.1 Å, and hollows of different stacking aren't told apart. Wavenumbers are with the slab held still, so by the reduced mass the stretch of a bond to one of its atoms is too low, by up to about half where that atom is much the lighter.", "search": "The learned potential PET-MAD relaxed 112 starts, which were made by docking it at random sites. It then tried 64 changes to the lowest. Another learned potential relaxed 144 more starts. DFT relaxed 5 of the proposed structures.", "known_errors": ["Against 9 binding energies of H, O and small molecules on Ru, Rh and Ir, derived from measurements, the mean absolute error was 0.33 eV (29% of the mean size) in rev-vdW-DF2, 0.49 (43%) in r²SCAN+rVV10, 0.33 (29%) in optB88-vdW and 0.29 (25%) in RPBE. In rev-vdW-DF2, all of them were too strong. RPBE's error is mostly that of NH₃ and two alkanes, which it binds too weakly or not at all. In rev-vdW-DF2, 7 differences between them of over 0.2 eV (0.61 on average) were 25% off, and 100% had the right sign. So rev-vdW-DF2 missed our pass mark (0.2 eV and 25%, with differences under 50% off and 85% right in sign). Trends between faces are barely tested. No measured case had a halogen, a precursor or a large ligand, or was on Mo or a compound.", "A random 75 early fragments were searched again, about three times as hard and from another seed. In rev-vdW-DF2 that found a state over 0.1 eV lower (3% of a mean formation energy) in 6 of them, by at most 0.8 eV. The larger ones among them had had about 50 to 65 starts on PET-MAD, where later ones have 112."], "adsorption_energy_eV": {"reaction": "HN(CH3)2(g) → HN(CH3)2*", "rev-vdW-DF2": -1.11, "r²SCAN+rVV10": -1.22, "optB88-vdW": -1.16, "RPBE": -0.39, "range": "0.83 eV, 86% of their mean size (0.11 eV without RPBE)", "signs": "agree"}, "formation_energy_eV": {"reaction": "2 CH4(g) + NH3(g) → HN(CH3)2* + 2 H2(g)", "rev-vdW-DF2": 0.78, "r²SCAN+rVV10": 0.9, "optB88-vdW": 0.72, "RPBE": 1.8, "range": "1.08 eV, 103% of their mean size (0.18 eV without RPBE)", "signs": "agree"}, "desorption": {"about": "Whole, by detailed balance with an ideal gas, assuming that every collision sticks with no barrier, on 15 sites a nm². It may react sooner. The adsorbate's atoms vibrate harmonically on a rigid slab, with imaginary modes and those under 50 cm⁻¹ raised to that, which understates the entropy of what is loosely bound.", "°C": [200, 300, 400], "rev-vdW-DF2_zero_point_change_on_adsorbing_eV": 0.07, "free_energy_of_adsorption_at_10_Pa_eV": {"rev-vdW-DF2": [0.19, 0.44, 0.69], "r²SCAN+rVV10": [0.08, 0.33, 0.58], "optB88-vdW": [0.14, 0.39, 0.64]}, "log10_rate_constant_per_s": {"rev-vdW-DF2": [6.1, 7.9, 9.2], "r²SCAN+rVV10": [5.0, 7.0, 8.4], "optB88-vdW": [5.5, 7.5, 8.8], "range": [1.1, 0.9, 0.8]}, "unbound_at_this_structure_or_too_weakly_bound_for_a_rate_in": ["RPBE"]}, "in_rev-vdW-DF2": {"bonded": "N to 1 Al", "bonds_to_the_slab_Å": {"N5–Al(s)": [2.13]}, "own_bonds_Å": {"C1–N5": 1.48, "N5–C7": 1.48}, "bader_charge_e": -0.09, "bader_charges_e": {"C1": 0.29, "N5": -1.14, "C7": 0.29}, "work_function_eV": {"clean": 4.89, "with_it": 3.75}, "largest_move_of_a_slab_atom_Å": 0.24, "wavenumbers_cm-1": "61 70 76 173 211 238 254 362 417 866 976 996 1039 1095 1187 1226 1380 1393 1410 1424 1439 1442 1447 2920 2923 2995 2998 3015 3020 3266", "poses_and_their_eV_above_it_on_the_structures_mesh": [["N to 1 Al", 0.0], ["N to 1 Ni", 0.46]], "structure_Å": "C1 0.00 0.00 3.04; H2 -0.92 0.33 2.53; H3 0.06 -1.09 2.96; H4 -0.03 0.29 4.10; N5 1.18 0.59 2.36; H6 1.07 1.62 2.40; C7 2.43 0.22 3.05; H8 2.57 -0.87 2.95; H9 2.39 0.49 4.12; H10 3.28 0.72 2.57; Al(s) 1.22 0.38 0.24"}, "run_times": ["a search for a fragment's poses with the learned potential PET-MAD (74 atoms): 335 s on 16 vCPUs (AMD EPYC).", "relaxations with a learned potential, and not DFT (74 atoms): 10 s on one shared H100.", "rev-vdW-DF2 relaxation of a slab, 6 runs (64 to 74 atoms): 23 to 161 s each on 16 vCPUs (AMD EPYC).", "rev-vdW-DF2 single point on a slab, with a search for lower electronic states, 3 runs (64 to 74 atoms): 11 to 248 s each on 16 vCPUs (AMD EPYC).", "r²SCAN+rVV10 single point on a slab, with a search for lower electronic states, 2 runs (64 to 74 atoms): 71 to 131 s each on 16 vCPUs (AMD EPYC).", "optB88-vdW single point on a slab, with a search for lower electronic states, 2 runs (64 to 74 atoms): 18 to 47 s each on 16 vCPUs (AMD EPYC).", "RPBE single point on a slab, with a search for lower electronic states, 2 runs (64 to 74 atoms): 17 to 35 s each on 16 vCPUs (AMD EPYC).", "rev-vdW-DF2 force constants of an adsorbate by finite differences in the DFT code, 2 runs (74 atoms): 327 to 383 s each on 16 vCPUs (AMD EPYC)."]}